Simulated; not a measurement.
{"formula": "LiIO3", "space_group": "P4_2/n", "property": "lattice thermal conductivity", "of": {"temperature_K": 300}, "method": {"name": "the phonons' Boltzmann equation with three-phonon, four-phonon and isotope scattering, and wave-like tunnelling between branches, on forces from r²SCAN", "program": "The DFT code, phono3py 4.13 and FourPhonon 1.3, with our own scripts for the force constants", "known_error": "In our tests near 300 K, some in PBEsol, crystals that were too anharmonic for this method or had imaginary modes came out at 0.3 to 4 times the measured value."}, "notes": ["An element's sites are numbered in the order in which the structure lists them.", "Wavevectors q are in the reciprocal axes of the conventional cell.", "The values leave out spin–orbit coupling.", "The remaining notes are on the crystal's structure and ground state.", "The gap in r²SCAN is typically 20 to 30% too narrow, by our tests."], "caution": "Some of these results are doubtful; see the notes after them.", "structure": {"origin_choice": 2, "cell": {"a": 9.786, "c": 6.117}, "sites": [["Li", "8g", 0.069, 0.2282, 0.1017], ["I", "8g", 0.0328, 0.7424, 0.3823], ["O", "8g", 0.0556, 0.3431, 0.8384], ["O", "8g", 0.0823, 0.2977, 0.3948], ["O", "8g", 0.1192, 0.8338, 0.9364]], "relaxed_in": "r²SCAN", "starting_structure": "a measured one from the Crystallography Open Database"}, "values": {"conductivity_W_per_m_K": null}, "ground_state": {"method": "r²SCAN", "program": "dft", "energy_above_hull_meV_per_atom": 0, "magnetic_order": "none"}, "notes_on_the_results": {"notes": ["The conductivity isn't settled, since at 300 K the calculated widths of its phonons are on average 9.0% of their frequencies, and we trust this perturbation theory only up to 8%. Without four-phonon scattering, whose calculated rates are unsure once they are so high, the mean width would be 5.6%. The fitted force constants give no imaginary phonon.", "The solution itself came to 0.80 W/(m K), as a mean over directions. That and the figures below may be far off, and count as no values. In our tests, crystals that were too anharmonic mostly came out at 0.4 to 0.9 times their measured conductivities, but CuI at 4 times. The force constants were fitted to the forces in 36 randomly displaced supercells, with Born charges found by perturbation theory with r²SCAN.", "By direction, the solution came to 0.74 W/(m K) in the plane of a and b, and 0.92 along c.", "The heat capacity is 2.13 MJ/(m³ K). In displacements as large as classical thermal motion's, the cubic forces are 18% of the harmonic ones. The strongest bonds set that figure, which says little of a loosely held atom. Over all the modes, most of which carry little heat, the phonons' widths are on average 9.0% of their frequencies, and would be 5.6% without four-phonon scattering. Four-phonon collisions make 23% of the scattering of those that carry the heat.", "Half of the heat is carried by phonons below 41 cm⁻¹, and nine tenths below 325, in a spectrum that reaches 848 and whose widest gap runs from 549 to 758. Half is carried by free paths of over 1.7 nm, in modes that hold 1.7% of the heat capacity. Half is carried by phonons that are faster than 1.6 km/s, and half by those that live longer than 1.2 ps. These medians follow whichever modes still carry the heat, so more scattering can raise them.", "By frequency, in steps of 50 cm⁻¹ from zero, the shares of the heat are 55, 14, 3, 9, 4, 2, 4, 3 and 2%, with 4% above 450. By branch, counted from the lowest at each wavevector, the first 6 carry 13, 13, 23, 3, 1 and 2%, and the other 114 together 45%.", "These are the 8 modes with the largest shares of the heat on this mesh of 175 wavevectors, each with its number of equivalent wavevectors, its frequency, speed and lifetime, and their joint share: branch 3 at q = (0, 0, 1/7), ×2, 33 cm⁻¹, 3.9 km/s, 13 ps, 10.0%; branch 3 at q = (1/5, 0, 0), ×4, 20 cm⁻¹, 2.9 km/s, 8.7 ps, 6.1%; branch 2 at q = (1/5, 0, 0), ×4, 15 cm⁻¹, 2.2 km/s, 9.3 ps, 3.8%; branch 3 at q = (1/5, 0, 1/7), ×8, 37 cm⁻¹, 3.3 km/s, 2.1 ps, 3.6%; branch 1 at q = (1/5, 0, 1/7), ×8, 18 cm⁻¹, 1.7 km/s, 6.3 ps, 2.9%; branch 2 at q = (1/5, 0, 1/7), ×8, 20 cm⁻¹, 2.0 km/s, 3.7 ps, 2.4%; branch 1 at q = (1/5, 1/5, 0), ×4, 15 cm⁻¹, 1.5 km/s, 12 ps, 2.1%; branch 2 at q = (1/5, 1/5, 1/7), ×8, 25 cm⁻¹, 1.7 km/s, 3.2 ps, 1.4%. The modes nearest Γ also stand for the longer waves that the mesh misses, so their shares, and those of the lowest frequencies, depend on the mesh. The four-phonon rates are sampled at random, so the lifetime and share of a mode that is scattered mostly that way can be far off.", "It would be 15% higher without four-phonon scattering, the same with one isotope of each element, and 1% lower by relaxation times, which treat every collision as resisting the flow. Tunnelling between modes gives 59% of it, or 0.47 W/(m K), which is left out of the shares of the heat above. Our own correction for the longest sound waves, which phono3py's mesh samples poorly, gives 6% of the conductivity. In grains of 100 nm, whose walls scatter every phonon, it is 0.77 W/(m K), or 96% as much. That includes 0.47 W/(m K) of tunnelling, which was calculated again with the walls' scattering added to the modes' widths. Of the heat in those grains, tunnelling aside, half is carried below 49 cm⁻¹ and nine tenths below 336, and the lowest three branches carry 44%. With tunnelling, the conductivity within such a grain is 0.72 W/(m K) along a, 0.72 along b and 0.87 along c. Tunnelling isn't calculated again for the mean values without four-phonon scattering and with one isotope of each element, but is held at 0.47 W/(m K).", "By the fitted force constants, the lowest optical mode at Γ is 41 cm⁻¹, moving the atoms mostly perpendicular to c, with 60% of its kinetic energy on I and 39% on O (15% on O1 and 13% on O2); and the lowest mode of the waves that double the cell, at M, is 20 cm⁻¹, moving the atoms mostly along c, with 63% of its kinetic energy on I and 34% on O (16% on O3). Under 40 cm⁻¹ the fit can be off by tens of cm⁻¹, and can hide a weak instability. A mode can be low because its atoms are heavy, so these shares needn't show which atom is held most loosely.", "At 300 K its phonons are strongly damped. Heat then also shifts their frequencies, which is left out, and can change the value by a third or more.", "A separate calculation of its harmonic spectrum, by frozen waves, found no imaginary mode at its own wavevectors."]}, "run_times": {"this_property": ["Drawing of randomly displaced supercells: 4 s on 4 vCPUs (AMD EPYC).", "r²SCAN single point, 40 runs: from 7 s (120 atoms, 2 k-points) to 79 s (200 atoms, 4 k-points) on 16 vCPUs, summing to 18 min.", "r²SCAN DFPT permittivity and Born charges with their ground state (40 atoms, 16 k-points, further k-points of its own for the field's response): 13 s on 16 vCPUs (AMD EPYC).", "phono3py and FourPhonon, phonon Boltzmann transport with three-phonon scattering and randomly sampled four-phonon processes, after a fit of force constants to given forces (40 atoms, 175 three-phonon q-points): 9.4 min on 16 vCPUs (AMD EPYC).", "Together these used 7.5 vCPU-hours."]}}